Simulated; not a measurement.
{"formula": "Ag5Mn2Cl12", "space_group": "C2/m", "property": "band gap", "method": {"name": "HSE06, without phonons or spin–orbit coupling", "program": "dft", "known_error": "In our tests HSE06 left no gap in two magnets that are measured to have one of about 1 eV or more."}, "notes": ["The calculation keeps the crystal's symmetry, so it could miss a gap that needs orbitals or charges to order, or atoms to pair.", "The remaining notes are on the crystal's structure and ground state.", "r²SCAN+U can choose the wrong magnetic order, or give one to a crystal that really has none."], "caution": "The crystal's structure or ground state is in some doubt; see the notes after the results.", "values": {"band_gap_eV": 0.0, "sizes_of_the_largest_moments_within_atomic_spheres_μB": {"Mn": 4.44, "Ag": 0.36, "Cl": 0.13}}, "structure": {"cell": {"a": 14.008, "b": 7.178, "c": 9.12, "beta": 101}, "sites": [["Ag", "2a", 0, 0, 0], ["Ag", "4i", 0.285, 0, 0.7812], ["Ag", "4i", 0.3482, 0, 0.1629], ["Mn", "4h", 0, 0.2417, 0.5], ["Cl", "4i", 0.0458, 0, 0.3325], ["Cl", "4i", 0.4544, 0, 0.6616], ["Cl", "8j", 0.1291, 0.256, 0.0245], ["Cl", "8j", 0.1761, 0.2577, 0.6508]], "relaxed_in": "r²SCAN+U (U = 1.7 eV on Mn)", "starting_structure": "a calculated one from the Alexandria database"}, "ground_state": {"method": "r²SCAN+U", "program": "dft", "energy_above_hull_meV_per_atom": 28, "band_gap_eV": 0.0, "magnetic_order": "ferrimagnetic"}, "notes_on_the_results": {"notes": ["Neither spin has a gap at the Fermi level in HSE06.", "The remaining notes are on the crystal's structure and ground state.", "The crystal's relaxation moved far from the starting structure.", "The crystal comes out as a metal with its U, which suits insulators: a U favours moments, and an order of charges or orbitals that would open a gap can be missed."]}, "run_times": {"this_property": ["HSE06 single point with band energies, 2 runs (19 atoms, 36 k-points, bands at 6 k-points, spin-polarised): 1.9 to 2.1 min each on 32 vCPUs (Intel Xeon).", "PBEsol+U single point, 2 runs (19 atoms, 9 k-points, spin-polarised): 12 to 14 s each on 4 vCPUs (Intel Xeon).", "PBEsol+U search for the lowest filling of the orbitals (19 atoms, 9 k-points, spin-polarised, light settings): 20 s on 4 vCPUs (Intel Xeon).", "Together these used 2.2 vCPU-hours."]}}